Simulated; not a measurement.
{"formula": "V4Co2Ir3", "space_group": "C2/m", "property": "electric field gradients and quadrupole couplings", "method": {"name": "r²SCAN", "program": "dft", "known_error": "These runs use the DFT code's usual PAW data, as the ground state did."}, "notes": ["The gradients are for atoms at rest. Vzz is the tensor's principal value of largest size. A coupling is the size of eQVzz/h, for the isotope's tabulated quadrupole moment Q (Stone, IAEA, INDC(NDS)-0833, 2021). A site's number counts its element's sites in the structure's order.", "Spin–orbit coupling is left out, which can move the gradients at and beside Ir. In our tests it moved some heavy elements' by next to nothing, and Bi's in Bi₂Se₃ by over half.", "The gradients are those of the magnetic state, whose order, uneven filling of the orbitals or slight distortion can give a site a gradient or an asymmetry that the structure's symmetry forbids. Where it makes a site's atoms differ, the largest is given. An NQR line leaves out the hyperfine field of that order, which would split it.", "The remaining notes are on the crystal's structure and ground state.", "r²SCAN puts the magnetic metals Cr, Fe and Co too low in energy beside many of their compounds, so one that has been made can seem unstable, most of all where that element is among its competing phases.", "r²SCAN can give a metal moments that are too large, or that the real one lacks, and can choose the wrong order."], "caution": "Some of these results are doubtful; see the notes after them.", "values": {"sites": {"V1": {"Vzz_1e21_V_per_m2": -0.93, "asymmetry": 0.49, "isotope": "51V", "quadrupole_coupling_size_MHz": 1.17, "highest_NQR_line_MHz": 0.246}, "V2": {"Vzz_1e21_V_per_m2": -1.59, "asymmetry": 0.79, "isotope": "51V", "quadrupole_coupling_size_MHz": 1.99, "highest_NQR_line_MHz": 0.398}, "Co": {"Vzz_1e21_V_per_m2": 2.95, "asymmetry": 0.75, "isotope": "59Co", "quadrupole_coupling_size_MHz": 30.0, "highest_NQR_line_MHz": 6.04}, "Ir1": {"Vzz_1e21_V_per_m2": -4.39, "asymmetry": 0.2, "Vzz_axis": "at 46° to its shortest bond (to V)", "isotope": "191Ir", "quadrupole_coupling_size_MHz": 86.7, "highest_NQR_line_MHz": 43.6}, "Ir2": {"Vzz_1e21_V_per_m2": 7.11, "asymmetry": 0.99, "isotope": "191Ir", "quadrupole_coupling_size_MHz": 140, "highest_NQR_line_MHz": 80.7}}}, "structure": {"cell": {"a": 8.303, "b": 3.75, "c": 7.812, "beta": 106.14}, "sites": [["V", "4i", 0.0133, 0, 0.3347], ["V", "4i", 0.3331, 0, 0.1101], ["Co", "4i", 0.3357, 0, 0.7763], ["Ir", "2a", 0, 0, 0], ["Ir", "4i", 0.3329, 0, 0.4364]], "relaxed_in": "r²SCAN", "starting_structure": "a calculated one from the Alexandria database"}, "ground_state": {"method": "r²SCAN", "program": "dft", "energy_above_hull_meV_per_atom": 140, "magnetic_order": "antiferromagnetic"}, "notes_on_the_results": {"notes": ["By Löwdin's projections in the DFT code, Ir1's d orbitals hold 7.95 electrons, and dxy + dx²−y² − (dxz + dyz)/2 − dz² is −0.03, with z along the axis of Vzz; Ir2's d orbitals hold 7.94 electrons, and dxy + dx²−y² − (dxz + dyz)/2 − dz² is +0.04, with z along the axis of Vzz. These counts move charge from anions to cations, so they compare only between sites with like neighbours, and to about 0.03 electron. A positive imbalance makes Vzz more positive, but uneven p orbitals, which aren't counted, often outweigh it.", "The gradient at Ir1 and Ir2 is less sure than the known error says.", "At V1, V2 and Co, a coarser mesh of k-points may change the gradient by up to a quarter, or by 0.04 × 10²¹ V/m² where it is small.", "Where the asymmetry is near 1, Vzz's sign and axis say little."]}, "run_times": {"this_property": ["r²SCAN single point with electric field gradients (18 atoms, 972 k-points, spin-polarised): 4.3 min on 16 vCPUs (Intel Xeon).", "r²SCAN single point with electric field gradients on a coarser k-mesh as a check (18 atoms, 441 k-points, spin-polarised): 2.1 min on 16 vCPUs (Intel Xeon).", "r²SCAN single point (18 atoms, 480 k-points, spin-polarised): 2.0 min on 16 vCPUs (AMD EPYC).", "Together these used 2.2 vCPU-hours."]}}